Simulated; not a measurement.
{"formula": "Sc2Ir3Ga", "space_group": "P-3m1", "property": "Mössbauer parameters", "of": {"nucleus": "193Ir"}, "method": {"name": "r²SCAN", "program": "dft", "known_error": "These runs use's own PAW data, which differ from the ground state's."}, "notes": ["Spin–orbit coupling is left out, which can move the gradients at and beside Ir. In our tests it moved some heavy elements' by next to nothing, and Bi's in Bi₂Se₃ by over half."], "caution": "Some of these results are doubtful; see the notes after them.", "values": {"sites": {"Ir1": {"isomer_shift_mm_per_s": -0.03, "quadrupole_splitting_mm_per_s": 0.53, "Vzz_1e21_V_per_m2": 3.42, "asymmetry": 0, "Vzz_axis": "along c (towards a neighbouring Sc)"}, "Ir2": {"isomer_shift_mm_per_s": -0.53, "quadrupole_splitting_mm_per_s": 0.13, "Vzz_1e21_V_per_m2": 0.86, "asymmetry": 0, "Vzz_axis": "along c (along its bonds to Ga and Sc)"}, "Ir3": {"isomer_shift_mm_per_s": 0.69, "quadrupole_splitting_mm_per_s": -0.57, "Vzz_1e21_V_per_m2": -3.73, "asymmetry": 0, "Vzz_axis": "along c (along its bonds to Ga and Sc)"}}, "mean_isomer_shift_mm_per_s": 0.04}, "structure": {"cell": {"a": 4.443, "c": 10.894}, "sites": [["Sc", "1a", 0, 0, 0], ["Sc", "1b", 0, 0, 0.5], ["Sc", "2d", "1/3", "2/3", 0.1742], ["Ir", "2c", 0, 0, 0.2536], ["Ir", "2d", "1/3", "2/3", 0.419], ["Ir", "2d", "1/3", "2/3", 0.9138], ["Ga", "2d", "1/3", "2/3", 0.6643]], "relaxed_in": "r²SCAN", "starting_structure": "a guess, made by putting other elements into another crystal's structure, and relaxing or resizing it with learned potentials"}, "ground_state": {"method": "r²SCAN", "program": "dft", "energy_above_hull_meV_per_atom": 12, "magnetic_order": "none"}, "notes_on_the_results": {"notes": ["The parameters are for atoms at rest. Velocities are for the γ ray of 73 keV. The splitting has the sign of eQVzz, for the ground level's tabulated quadrupole moment Q of +751 mb (Stone, IAEA, INDC(NDS)-0833, 2021). A site's number counts its element's sites in the structure's order.", "At Ir2, a coarser mesh of k-points changes the quadrupole splitting by 0.02 mm/s.", "By Löwdin's projections in the DFT code, Ir1's d orbitals hold 8.10 electrons, and dxy + dx²−y² − (dxz + dyz)/2 − dz² is −0.01, with z along the axis of Vzz; Ir2's d orbitals hold 8.11 electrons, and dxy + dx²−y² − (dxz + dyz)/2 − dz² is +0.01, with z along the axis of Vzz; Ir3's d orbitals hold 8.09 electrons, and dxy + dx²−y² − (dxz + dyz)/2 − dz² is +0.02, with z along the axis of Vzz. These counts move charge from anions to cations, so they compare only between sites with like neighbours, and to about 0.03 electron. A positive imbalance makes Vzz more positive, but uneven p orbitals, which aren't counted, often outweigh it.", "The isomer shift is against Ir metal, from the density at the nucleus by a straight line that is fitted to the measured shifts of 7 sites. So few sites make the known error itself unsure, and five of them are complex ions, which we calculated in salts of our own choice.", "The remaining notes are on the crystal's structure and ground state.", "The ground state's bands, in r²SCAN, touch or overlap only slightly, and that functional can close a real gap."]}, "run_times": {"this_property": ["r²SCAN single point with electric field gradients (12 atoms, 1,125 k-points): 76 s on 4 vCPUs (Intel Xeon).", "r²SCAN single point with electric field gradients on a coarser k-mesh as a check (12 atoms, 605 k-points): 55 s on 4 vCPUs (Intel Xeon).", "r²SCAN single point (12 atoms, 605 k-points): 29 s on 4 vCPUs (AMD EPYC).", "Together these used 11 vCPU-minutes."]}}